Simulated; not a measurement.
{"formula": "Mn6SbO12", "space_group": "R-3", "property": "Bader charges", "method": {"name": "r²SCAN+U (U = 1.7 eV on Mn), with Bader's analysis of the density", "program": "our DFT code", "known_error": "In our tests on over 100 crystals, our DFT code's and VASP's mean charges of an element differed by 0.01 e in the median, and by about 0.3 e at most, in perchlorates, where our DFT code's match a calculation with all the electrons."}, "notes": ["Sites are numbered by element in the order of the structure's list, and are given only where an element's atoms differ by 0.05 e or more.", "A Bader charge is not an oxidation state: in a salt it's usually smaller, and in an alloy it also counts how the atoms share the space.", "Our own script averages the atoms' charges, and gives any maximum of the density on a bond between two like atoms of a non-metal or metalloid to those atoms.", "Electrons between the atoms, as in an electride, count as an atom's unless the density has a maximum there.", "The values leave out spin–orbit coupling.", "The remaining notes are on the crystal's structure and ground state.", "r²SCAN+U can choose the wrong magnetic order, or give one to a crystal that really has none.", "With a U, an order of the d orbitals can distort a crystal far more than it really does."], "caution": "The crystal's structure or ground state is in some doubt; see the notes after the results.", "values": {"mean_charges_e": {"Mn": 1.87, "Sb": 3.07, "O": -1.19}, "charges_of_unlike_sites_e": {"O1": -1.23, "O2": -1.19, "O3": -1.12, "O4": -1.24}, "mean_basin_volumes_Å3": {"Mn": 8.1, "Sb": 8.9, "O": 11.9}}, "structure": {"cell": {"a": 8.813, "c": 17.822}, "sites": [["Mn", "18f", 0.0083, 0.7707, 0.4317], ["Mn", "18f", 0.0576, 0.8006, 0.9109], ["Sb", "6c", 0, 0, 0.272], ["O", "18f", 0.0027, 0.1927, 0.6724], ["O", "18f", 0.0119, 0.2325, 0.4551], ["O", "18f", 0.0451, 0.8428, 0.0724], ["O", "18f", 0.05, 0.8439, 0.7924]], "relaxed_in": "r²SCAN+U (U = 1.7 eV on Mn)", "starting_structure": "a calculated one from the Alexandria database"}, "ground_state": {"method": "r²SCAN+U", "program": "our DFT code", "energy_above_hull_meV_per_atom": 64, "magnetic_order": "ferromagnetic", "kind_of_order_is_decided_in_this_method": false}, "notes_on_the_results": {"notes": ["The remaining notes are on the crystal's structure and ground state.", "The crystal's relaxation began in space group R-3 with 19 atoms in the primitive cell, and didn't keep that symmetry.", "The magnetic order is undecided, since the lowest states are too close to rank with confidence.", "The ground state's Fermi level lies about 0.2 eV below a gap of about 0.4 eV, with 2 holes between them for every 38 atoms.", "The crystal comes out as a metal with its U, which suits insulators: a U favours moments, and an order of charges or orbitals that would open a gap can be missed."]}, "run_times": {"this_property": ["Our DFT code, r²SCAN+U single point with Bader charges (76 atoms, 196 k-points, spin-polarised): 6.8 min on 32 vCPUs (AMD EPYC)."]}}